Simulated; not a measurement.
{"series": "Wet etching by H₂O₂, as an oxidant, with 6 further water molecules: Si–SiH₃, with OH or SiH₃ on the centre", "what_changes": "the number of SiH₃ groups on the centre", "about": "These values are gathered from the members' own records, and the series may have further members that aren't given here. A pair of members is compared in the methods that have both. The methods disagree on it if two put it in opposite orders, each by more than any stated margin, and it's otherwise too close to tell if one is within that margin. Signs are counted likewise. A percentage is null where the mean size is within the margin. Agreement between methods doesn't show that they're right.", "quantities": [{"quantity": "the free-energy barrier at 25 °C, in kJ/mol, as the largest rise from the separate reactants, their complex or an intermediate", "methods_and_checks": ["Each cluster is a free molecule, whose name gives the bond that breaks after a dash, or as atoms 1 and 2 of its SMILES, and one step's rate isn't a film's etch rate. The functionals' values are def2-TZVPD single points by PySCF 2.15.1, in SMD water unless another continuum is named, on B3LYP-D4's structures, which a learned potential proposed, and with B3LYP-D4's vibrations. Any CCSD(T) is Psi4 1.11's DLPNO, with MP2's correction to the basis limit and ωB97M-V's solvation. The separate reactants are the cluster alone, and the etchant with its waters, each at 1 mol/L but for water, which is pure. Every method's barrier is along the path whose top is the lowest found by ωB97M-V, though it may start from a minimum beside that path, and every method's highest free energy is on that same path, which needn't be the lowest by the other methods. These calculations missed their check against measurements. ωB97M-V's barriers are 13 kJ/mol (17%) off on average for molecules in water, and order 49 of 53 clearly different pairs rightly, but its differences are about as far off as the measured ones are large. Against films' etch rates it's 27 kJ/mol (30%) off for Si, Ge and their compounds, and 44 (54%) too low for metals' oxides. It orders only 24 of 35 clear pairs of films rightly, and wrongly makes nitride faster than silica in dilute HF, and Ge slower than Si in H₂O₂.", "In our oxidations by peroxides, ωB97M-V is on average 14 kJ/mol (about 12% of the barrier) above CCSD(T) at 100 highest saddles whose O–O is over 1.7 Å, by up to 49, but on average level with it at 292 shorter ones. So a barrier with a long O–O is probably too high, and its choice between two mechanisms with unlike O–O lengths is unreliable.", "The products' complex is the lowest oxidised form that was found, which may lie further steps beyond the last saddle."], "members": [{"member": "Si(OH)₃–SiH₃", "note": "Oxidation in several steps.", "ωB97M-V": 94.5, "PBE0-D3(BJ)": 80.5, "r²SCAN-D4": 54.6, "LC-ωPBE-D3(BJ)": 115.2, "ωB97M-V in C-PCM": 99.1}, {"member": "Si(SiH₃)(OH)₂–SiH₃", "note": "Oxidation in several steps.", "ωB97M-V": 87.9, "PBE0-D3(BJ)": 74.3, "r²SCAN-D4": 54.5, "LC-ωPBE-D3(BJ)": 110.4, "ωB97M-V in C-PCM": 91.5}, {"member": "Si(SiH₃)₂(OH)–SiH₃", "note": "Oxidation in several steps.", "ωB97M-V": 87.7, "PBE0-D3(BJ)": 82.6, "r²SCAN-D4": 68.4, "LC-ωPBE-D3(BJ)": 105.5, "ωB97M-V in C-PCM": 94.7}], "agreement": {"margin": 4.0, "all methods": {"on_each_member's_sign": {"agree": 3, "disagree": 0}, "on_each_pair's_order": {"agree": 0, "disagree": 2, "too_close_to_tell": 1}}, "PBE0-D3(BJ) against ωB97M-V": {"on_each_member's_sign": {"agree": 3, "disagree": 0}, "on_each_pair's_order": {"agree": 1, "disagree": 0, "too_close_to_tell": 2}, "mean_difference": -10.9, "mean_absolute_difference_as_percent_of_the_mean_size": 12.1, "mean_absolute_difference_in_changes_between_members_as_percent_of_their_mean_size": 130.9}, "r²SCAN-D4 against ωB97M-V": {"on_each_member's_sign": {"agree": 3, "disagree": 0}, "on_each_pair's_order": {"agree": 0, "disagree": 1, "too_close_to_tell": 2}, "mean_difference": -30.9, "mean_absolute_difference_as_percent_of_the_mean_size": 34.3, "mean_absolute_difference_in_changes_between_members_as_percent_of_their_mean_size": 302.9}, "LC-ωPBE-D3(BJ) against ωB97M-V": {"on_each_member's_sign": {"agree": 3, "disagree": 0}, "on_each_pair's_order": {"agree": 2, "disagree": 0, "too_close_to_tell": 1}, "mean_difference": 20.3, "mean_absolute_difference_as_percent_of_the_mean_size": 22.6, "mean_absolute_difference_in_changes_between_members_as_percent_of_their_mean_size": 69.1}, "ωB97M-V in C-PCM against ωB97M-V": {"on_each_member's_sign": {"agree": 3, "disagree": 0}, "on_each_pair's_order": {"agree": 2, "disagree": 0, "too_close_to_tell": 1}, "mean_difference": 5.07, "mean_absolute_difference_as_percent_of_the_mean_size": 5.6, "mean_absolute_difference_in_changes_between_members_as_percent_of_their_mean_size": 50.0}}}, {"quantity": "the path's highest free energy above the separate reactants at 25 °C, in kJ/mol", "methods_and_checks": ["Each cluster is a free molecule, whose name gives the bond that breaks after a dash, or as atoms 1 and 2 of its SMILES, and one step's rate isn't a film's etch rate. The functionals' values are def2-TZVPD single points by PySCF 2.15.1, in SMD water unless another continuum is named, on B3LYP-D4's structures, which a learned potential proposed, and with B3LYP-D4's vibrations. Any CCSD(T) is Psi4 1.11's DLPNO, with MP2's correction to the basis limit and ωB97M-V's solvation. The separate reactants are the cluster alone, and the etchant with its waters, each at 1 mol/L but for water, which is pure. Every method's barrier is along the path whose top is the lowest found by ωB97M-V, though it may start from a minimum beside that path, and every method's highest free energy is on that same path, which needn't be the lowest by the other methods. These calculations missed their check against measurements. ωB97M-V's barriers are 13 kJ/mol (17%) off on average for molecules in water, and order 49 of 53 clearly different pairs rightly, but its differences are about as far off as the measured ones are large. Against films' etch rates it's 27 kJ/mol (30%) off for Si, Ge and their compounds, and 44 (54%) too low for metals' oxides. It orders only 24 of 35 clear pairs of films rightly, and wrongly makes nitride faster than silica in dilute HF, and Ge slower than Si in H₂O₂.", "In our oxidations by peroxides, ωB97M-V is on average 14 kJ/mol (about 12% of the barrier) above CCSD(T) at 100 highest saddles whose O–O is over 1.7 Å, by up to 49, but on average level with it at 292 shorter ones. So a barrier with a long O–O is probably too high, and its choice between two mechanisms with unlike O–O lengths is unreliable.", "The products' complex is the lowest oxidised form that was found, which may lie further steps beyond the last saddle."], "members": [{"member": "Si(OH)₃–SiH₃", "ωB97M-V": 94.5, "PBE0-D3(BJ)": 80.5, "r²SCAN-D4": 54.6, "LC-ωPBE-D3(BJ)": 115.2, "ωB97M-V in C-PCM": 99.1}, {"member": "Si(SiH₃)(OH)₂–SiH₃", "ωB97M-V": 87.9, "PBE0-D3(BJ)": 74.3, "r²SCAN-D4": 54.5, "LC-ωPBE-D3(BJ)": 110.4, "ωB97M-V in C-PCM": 91.5}, {"member": "Si(SiH₃)₂(OH)–SiH₃", "ωB97M-V": 87.7, "PBE0-D3(BJ)": 82.6, "r²SCAN-D4": 68.4, "LC-ωPBE-D3(BJ)": 105.5, "ωB97M-V in C-PCM": 94.7}], "agreement": {"margin": 4.0, "all methods": {"on_each_member's_sign": {"agree": 3, "disagree": 0}, "on_each_pair's_order": {"agree": 0, "disagree": 2, "too_close_to_tell": 1}}, "PBE0-D3(BJ) against ωB97M-V": {"on_each_member's_sign": {"agree": 3, "disagree": 0}, "on_each_pair's_order": {"agree": 1, "disagree": 0, "too_close_to_tell": 2}, "mean_difference": -10.9, "mean_absolute_difference_as_percent_of_the_mean_size": 12.1, "mean_absolute_difference_in_changes_between_members_as_percent_of_their_mean_size": 130.9}, "r²SCAN-D4 against ωB97M-V": {"on_each_member's_sign": {"agree": 3, "disagree": 0}, "on_each_pair's_order": {"agree": 0, "disagree": 1, "too_close_to_tell": 2}, "mean_difference": -30.9, "mean_absolute_difference_as_percent_of_the_mean_size": 34.3, "mean_absolute_difference_in_changes_between_members_as_percent_of_their_mean_size": 302.9}, "LC-ωPBE-D3(BJ) against ωB97M-V": {"on_each_member's_sign": {"agree": 3, "disagree": 0}, "on_each_pair's_order": {"agree": 2, "disagree": 0, "too_close_to_tell": 1}, "mean_difference": 20.3, "mean_absolute_difference_as_percent_of_the_mean_size": 22.6, "mean_absolute_difference_in_changes_between_members_as_percent_of_their_mean_size": 69.1}, "ωB97M-V in C-PCM against ωB97M-V": {"on_each_member's_sign": {"agree": 3, "disagree": 0}, "on_each_pair's_order": {"agree": 2, "disagree": 0, "too_close_to_tell": 1}, "mean_difference": 5.07, "mean_absolute_difference_as_percent_of_the_mean_size": 5.6, "mean_absolute_difference_in_changes_between_members_as_percent_of_their_mean_size": 50.0}}}, {"quantity": "the free energy of the whole reaction with the neutral reagent, between separate molecules with no explicit water at 25 °C, in kJ/mol", "methods_and_checks": ["Each cluster is a free molecule, whose name gives the bond that breaks after a dash, or as atoms 1 and 2 of its SMILES, and one step's rate isn't a film's etch rate. The functionals' values are def2-TZVPD single points by PySCF 2.15.1, in SMD water unless another continuum is named, on B3LYP-D4's structures, which a learned potential proposed, and with B3LYP-D4's vibrations. Any CCSD(T) is Psi4 1.11's DLPNO, with MP2's correction to the basis limit and ωB97M-V's solvation. The separate reactants are the cluster alone, and the etchant with its waters, each at 1 mol/L but for water, which is pure.", "Against eight measured equilibria, ωB97M-V's net reactions are 28 kJ/mol (109%) too favourable for the four in which HF replaces a borate's OH, and 6 (47%) off on average for the rest."], "members": [{"member": "Si(OH)₃–SiH₃", "ωB97M-V": -546.9, "PBE0-D3(BJ)": -521.1, "r²SCAN-D4": -536.5, "LC-ωPBE-D3(BJ)": -535.5, "CCSD(T)": -557.8, "ωB97M-V in C-PCM": -549.1}, {"member": "Si(SiH₃)(OH)₂–SiH₃", "ωB97M-V": -546.1, "PBE0-D3(BJ)": -519.1, "r²SCAN-D4": -534.9, "LC-ωPBE-D3(BJ)": -534.3, "CCSD(T)": -556.0, "ωB97M-V in C-PCM": -548.6}, {"member": "Si(SiH₃)₂(OH)–SiH₃", "ωB97M-V": -517.2, "PBE0-D3(BJ)": -489.3, "r²SCAN-D4": -503.6, "LC-ωPBE-D3(BJ)": -505.8, "CCSD(T)": -525.8, "ωB97M-V in C-PCM": -519.5}], "agreement": {"margin": 4.0, "all methods": {"on_each_member's_sign": {"agree": 3, "disagree": 0}, "on_each_pair's_order": {"agree": 2, "disagree": 0, "too_close_to_tell": 1}}, "PBE0-D3(BJ) against ωB97M-V": {"on_each_member's_sign": {"agree": 3, "disagree": 0}, "on_each_pair's_order": {"agree": 2, "disagree": 0, "too_close_to_tell": 1}, "mean_difference": 26.9, "mean_absolute_difference_as_percent_of_the_mean_size": 5.0, "mean_absolute_difference_in_changes_between_members_as_percent_of_their_mean_size": 7.1}, "r²SCAN-D4 against ωB97M-V": {"on_each_member's_sign": {"agree": 3, "disagree": 0}, "on_each_pair's_order": {"agree": 2, "disagree": 0, "too_close_to_tell": 1}, "mean_difference": 11.7, "mean_absolute_difference_as_percent_of_the_mean_size": 2.2, "mean_absolute_difference_in_changes_between_members_as_percent_of_their_mean_size": 10.8}, "LC-ωPBE-D3(BJ) against ωB97M-V": {"on_each_member's_sign": {"agree": 3, "disagree": 0}, "on_each_pair's_order": {"agree": 2, "disagree": 0, "too_close_to_tell": 1}, "mean_difference": 11.5, "mean_absolute_difference_as_percent_of_the_mean_size": 2.1, "mean_absolute_difference_in_changes_between_members_as_percent_of_their_mean_size": 1.3}, "CCSD(T) against ωB97M-V": {"on_each_member's_sign": {"agree": 3, "disagree": 0}, "on_each_pair's_order": {"agree": 2, "disagree": 0, "too_close_to_tell": 1}, "mean_difference": -9.8, "mean_absolute_difference_as_percent_of_the_mean_size": 1.8, "mean_absolute_difference_in_changes_between_members_as_percent_of_their_mean_size": 7.7}, "ωB97M-V in C-PCM against ωB97M-V": {"on_each_member's_sign": {"agree": 3, "disagree": 0}, "on_each_pair's_order": {"agree": 2, "disagree": 0, "too_close_to_tell": 1}, "mean_difference": -2.33, "mean_absolute_difference_as_percent_of_the_mean_size": 0.4, "mean_absolute_difference_in_changes_between_members_as_percent_of_their_mean_size": 1.0}}}]}